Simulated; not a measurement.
{"formula": "MnRh6Pd", "space_group": "P4/mmm", "property": "magnetic ground state among collinear orders", "method": {"name": "r²SCAN", "program": "dft", "known_error": "On metals of V to Ni other than oxides and halides in our tests, it told rightly whether a magnet has a net moment or is an antiferromagnet in 82 of 96, made strong magnets' net moments 14% too large on average, and gave moments to 13 of 22 that have no magnetic order. Its competing phases and elements may have used any of our builds. Put on one zero, their energies agreed within 0.13 meV per atom in nine of ten, but about one magnetic run in fifty ended in another state."}, "notes": ["The moments are spins alone, and a site's is that within a sphere whose radius is about 0.4 of its atom's shortest bond.", "Plain r²SCAN's moments in the antiferromagnetic metals that we tested were about right where the measured ones are large, but 1 to 2 μB too high where those are about 2 μB or less. Plain r²SCAN also gives moments, small or large, to many metals that have no magnetic order."], "caution": "Some of these results are doubtful; see the notes after them.", "structure": {"cell": {"a": 3.811, "c": 7.629}, "sites": [["Mn", "1a", 0, 0, 0], ["Rh", "1c", 0.5, 0.5, 0], ["Rh", "1d", 0.5, 0.5, 0.5], ["Rh", "4i", 0, 0.5, 0.2454], ["Pd", "1b", 0, 0, 0.5]], "relaxed_in": "r²SCAN", "starting_structure": "a calculated one from the Alexandria database"}, "values": {"magnetic_order": "antiferromagnetic", "kind_of_order_is_decided_in_this_method": true, "net_moment_μB_per_formula_unit": 0.0, "site_moments_μB": {"Mn": [3.63, -3.63], "Pd": [0.33, -0.33]}, "list_of_orders": [{"order": "the ground state's order (spins opposed in all of the Mn–Mn pairs at 3.81 Å and none at 7.62 Å)", "energy_meV_per_magnetic_atom": -4.9}, {"order": "parallel spins", "energy_meV_per_magnetic_atom": 0}, {"order": "spins opposed in 3/4 of the Mn–Mn pairs at 3.81 Å and none at 7.62 Å", "energy_meV_per_magnetic_atom": 10.5}, {"order": "spins opposed in half of the Mn–Mn pairs at 3.81 Å and none at 7.62 Å", "energy_meV_per_magnetic_atom": 17.6}]}, "ground_state": {"method": "r²SCAN", "program": "dft", "energy_above_hull_meV_per_atom": 86}, "notes_on_the_results": {"notes": ["By their coarse meshes of k-points, the list's energies can be several meV off.", "Spins are opposed in all of the Mn–Mn pairs at 3.81 Å and in none at 5.39 Å. The spins form alternating (110) layers, 2.7 Å apart.", "This is the lowest state found from eight collinear starts. The list's distances and energies, per Mn, are from rougher runs with fewer k-points, on the structure relaxed from parallel spins. With the two compared states relaxed and with the full k-points, this state lies 4.4 meV per Mn below parallel spins. The list leaves out further states, from +29 up."]}}